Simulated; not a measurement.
{"formula": "Bi2MnBr8", "space_group": "C2/m", "property": "relaxed structure and formation energy", "method": {"name": "r²SCAN+U+rVV10 (U = 1.7 eV on Mn)", "program": "dft", "known_error": "On oxides and halides with a U in our tests, it missed measured formation enthalpies by 0.03 eV per atom and volumes by 2% on average. Its competing phases and elements may have used any of our builds. Put on one zero, their energies agreed within 0.13 meV per atom in nine of ten, but about one magnetic run in fifty ended in another state."}, "notes": ["The values with spin–orbit coupling rest on a further run, with no atom moved and the spins started along c. All the others leave it out. In our tests on four compounds of Pb, formation energies lay 0.12 eV per atom below measured enthalpies on average without the coupling, and 0.03 below with it.", "The hull is built from a list of measured and predicted phases of these elements, in the same method. Most of those were relaxed by a learned potential and then loosely by DFT, which in a few left the potential's cell as it was.", "The energies of the metals with a U, and of O₂, F₂ and Cl₂, each have a shift that is fitted to measured formation enthalpies.", "A label such as Br1 counts that element's sites, in the structure's order.", "Our list of phases has no other structure of this formula, so none was compared.", "In our tests on five chlorides and bromides, the gap in r²SCAN with a U was up to 1.5 eV too narrow.", "With spin–orbit coupling a gap in r²SCAN+U+rVV10 is usually too narrow, so it needn't be nearer the real one than the gap without.", "r²SCAN+U+rVV10 can choose the wrong magnetic order, or give one to a crystal that really has none."], "caution": "Some of these results are doubtful; see the notes after them.", "values": {"formation_energy_eV_per_atom": -0.908, "energy_above_hull_meV_per_atom": 27, "band_gap_eV": 2.42, "gap_is_direct": false, "least_direct_gap_eV": 2.52, "density_g_per_cm3": 5.59, "volume_Å3_per_atom": 30.05, "magnetic_order": "ferromagnetic", "kind_of_order_is_decided_in_this_method": false, "net_moment_μB_per_formula_unit": 5.0, "formation_energy_with_spin_orbit_eV_per_atom": -0.84, "band_gap_with_spin_orbit_eV": 1.63, "dimensions_of_bonding": 1, "is_polar": false, "nearest_neighbours_Å": {"Mn–Br": 2.68, "Bi–Br": 2.86}, "neighbours": {"Bi": "7 Br at 2.86 to 3.15 Å", "Mn": "6 Br (4 at 2.68 and 2 at 2.72 Å) [MnBr₆ octahedron]", "Br1": "2 Bi at 2.86 Å (86° apart)", "Br2": "1 Mn at 2.72 Å and 2 Bi at 3.03 Å", "Br3": "2 Bi at 2.93 Å (83° apart)", "Br4": "2 Mn at 2.68 Å (93° apart) and 1 Bi at 3.15 Å"}, "shortest_distances_of_other_pairs_Å": {"Bi–Bi": 3.89, "Mn–Mn": 3.89}, "lowest_mixture_of_other_formulas": [{"formula": "BiBr3", "space_group": "C2/m", "share_of_atoms": 0.727, "formation_energy_eV_per_atom": -0.814, "structure_is_from": "the Materials Project"}, {"formula": "MnBr2", "space_group": "P-3m1", "share_of_atoms": 0.273, "formation_energy_eV_per_atom": -1.259, "structure_is_from": "the Materials Project"}], "energy_above_that_mixture_meV_per_atom": 27}, "structure": {"cell": {"a": 18.685, "b": 3.888, "c": 9.104, "beta": 88.29}, "sites": [["Bi", "4i", 0.3422, 0, 0.7234], ["Mn", "2a", 0, 0, 0], ["Br", "4i", 0.0961, 0, 0.4731], ["Br", "4i", 0.1449, 0, 0.0241], ["Br", "4i", 0.2733, 0, 0.309], ["Br", "4i", 0.4939, 0, 0.2028]], "relaxed_in": "r²SCAN+U+rVV10 (U = 1.7 eV on Mn)", "before_relaxation": {"source": "a calculated one from the Alexandria database", "space_group": "C2/m", "cell": {"a": 20.245, "b": 3.899, "c": 10.393, "beta": 92.45}, "sites": [["Bi", "4i", 0.3508, 0, 0.7418], ["Mn", "2a", 0, 0, 0], ["Br", "4i", 0.0969, 0, 0.4331], ["Br", "4i", 0.1339, 0, 0.0343], ["Br", "4i", 0.2574, 0, 0.2946], ["Br", "4i", 0.4968, 0, 0.1775]]}}, "notes_on_the_results": {"notes": ["DFT reaches this structure both by itself and after a learned potential has taken the relaxation's first steps. No distortion of lower symmetry was looked for, except any that an order of spins or orbitals brings, so the crystal may be unstable against one.", "Another state ties with parallel spins, which are shown by convention.", "Through its 7 Br, Bi shares faces with 2 Bi, and edges with 2 Mn. Through its 6 Br, Mn shares edges with 4 Bi and 2 Mn.", "The strongest bonds, judged by their lengths, form chains, and the shortest contact between those is Br–Br at 3.61 Å.", "The formation energy is relative to rhombohedral Bi, Mn's fitted energy and solid Br₂.", "The magnetic order is undecided, since the lowest states are too close to rank with confidence.", "Occupations of the d shells' natural orbitals, out of 1 for each spin, with U = 1.7 eV on Mn: Mn, majority 1.00 × 5 and minority 0.11, 0.10, 0.02 × 3.", "The band gap runs from the top of the valence bands at the zone-boundary point k = (1, 0, 0.5) in the majority spin to the bottom of the conduction bands at the zone-boundary point k = (1, 0, 0) in the other. The least direct gap within one spin lies at the zone-boundary point k = (1, 0, 0). Here k is in the reciprocal axes of the conventional cell."]}, "run_times": {"relaxation_and_ground_state": ["The learned potential PET-OMat, first guess at the structure, which DFT may not use (11 atoms): 9 s on 4 vCPUs (Intel Xeon).", "r²SCAN+U+rVV10 single point, 7 runs (11 atoms, spin-polarised): from 9 s (25 k-points, light settings) to 18 s (36 k-points, light settings) on 4 vCPUs (Intel Xeon), summing to 1.7 min.", "r²SCAN+U+rVV10 single point, 12 runs (spin-polarised, light settings): from 6 s (22 atoms, 18 k-points) to 51 s (44 atoms, 32 k-points) on 16 vCPUs, summing to 2.6 min.", "r²SCAN+U+rVV10 relaxation, 7 runs (spin-polarised): from 5 s (11 atoms, 25 k-points, 2 steps) to 16 s (22 atoms, 75 k-points, 2 steps) on 16 vCPUs, summing to 90 s.", "r²SCAN+U+rVV10 single point with band energies, 3 runs (11 atoms, spin-polarised): from 6 s (25 k-points, bands at 15 k-points) to 44 s (150 k-points, bands at 77 k-points) on 16 vCPUs, summing to 62 s.", "r²SCAN+U+rVV10+SOC single point with band energies, 2 runs (11 atoms, 25 k-points): 11 s (bands at 15 k-points) and 16 s (with a search for the band edges over many further k-points) on 16 vCPUs (Intel Xeon).", "Together these used 98 vCPU-minutes."]}}